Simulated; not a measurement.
{"formula": "Ba2Au2BiAs", "space_group": "P-6m2", "property": "electric field gradients and quadrupole couplings", "method": {"name": "r²SCAN+rVV10", "program": "dft", "known_error": "In our tests on 74 crystals, 83 quadrupole couplings of various elements lay typically 10% from the measured ones, and within 25% four times in five, though small ones can be far off."}, "notes": ["The gradients are for atoms at rest. Vzz is the tensor's principal value of largest size. A coupling is the size of eQVzz/h, for the isotope's tabulated quadrupole moment Q (Stone, IAEA, INDC(NDS)-0833, 2021, and for Bi arXiv:2503.19488). A site's number counts its element's sites in the structure's order. The gradients are calculated with harder PAW data than usual, which can change the gradients at elements other than Bi by about a tenth.", "Spin–orbit coupling is left out, which can move the gradients at and beside Au and Bi. In our tests it moved some heavy elements' by next to nothing, and Bi's in Bi₂Se₃ by over half."], "caution": "The crystal's structure or ground state is in some doubt; see the notes after the results.", "structure": {"cell": {"a": 4.75, "c": 9.14}, "sites": [["Ba", "2g", 0, 0, 0.2364], ["Au", "1c", "1/3", "2/3", 0], ["Au", "1f", "2/3", "1/3", 0.5], ["Bi", "1d", "1/3", "2/3", 0.5], ["As", "1e", "2/3", "1/3", 0]], "relaxed_in": "r²SCAN+rVV10", "starting_structure": "a calculated one from the Open Quantum Materials Database"}, "values": {"sites": {"Ba": {"Vzz_1e21_V_per_m2": -0.37, "asymmetry": 0.0, "isotope": "137Ba", "quadrupole_coupling_size_MHz": 2.14, "highest_NQR_line_MHz": 1.07}, "Bi": {"Vzz_1e21_V_per_m2": -47.7, "asymmetry": 0.0, "Vzz_axis": "along c", "isotope": "209Bi", "quadrupole_coupling_size_MHz": 487, "highest_NQR_line_MHz": 81.1}, "As": {"Vzz_1e21_V_per_m2": -23.4, "asymmetry": 0.0, "isotope": "75As", "quadrupole_coupling_size_MHz": 176, "highest_NQR_line_MHz": 88.1}}}, "ground_state": {"method": "r²SCAN+rVV10", "program": "dft", "energy_above_hull_meV_per_atom": 34, "magnetic_order": "none"}, "notes_on_the_results": {"notes": ["By Löwdin's projections, Bi's p orbital along the axis of Vzz holds 1.42 electrons, and the two across it 1.21 each on average. These counts move charge from anions to cations, so they compare only between sites with like neighbours, and to about 0.03 electron. In our tests such counts followed large changes of a gradient, but not always those of about 10%.", "The remaining notes are on the crystal's structure and ground state.", "The ground state's bands, in r²SCAN+rVV10, touch or overlap only slightly, and that functional can close a real gap.", "Spin–orbit coupling takes the ground state's density of states at the Fermi level from 0.06 to 0.10 per eV per atom."]}, "run_times": {"this_property": ["r²SCAN+rVV10 single point with electric field gradients (6 atoms, 256 k-points, 800 eV cutoff): 45 s on 4 vCPUs (AMD EPYC).", "r²SCAN+rVV10 single point (6 atoms, 256 k-points): 20 s on 4 vCPUs (AMD EPYC).", "Together these used 4.3 vCPU-minutes."]}}